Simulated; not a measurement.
{"formula": "Sr2Ag2BiAs", "space_group": "P-6m2", "property": "optical response and colour of a metal", "method": {"name": "r²SCAN+rVV10", "program": "dft", "known_error": "In our tests on 21 metals, its reflectance near 633 nm missed the measured one by 4 percentage points in the median, but by 19 to 28 in copper, TiN and AuAl₂, and in an earlier test by 38 in VN."}, "notes": ["The spectrum is that of independent particles, without local fields or spin–orbit coupling. The free electrons' damping isn't calculated, but taken as 0.1 eV. The transitions between bands are smeared by 0.1 eV, and their lifetimes, which would smooth peaks and dips, are left out.", "A reflectance is a flat surface's at normal incidence, and the colour is that of its mirror reflection in daylight. They and ε are means over polarisations. The film is free-standing and has that mean ε, and the sunlight is AM1.5G. The sphere is far smaller than the wavelength, and a value for a range is a mean over photon energy.", "r²SCAN+rVV10 puts the filled d bands of Ag too high, so any transitions from them begin too low, in a true metal by some tenths of an eV."], "caution": "Some of these results are doubtful; see the notes after them.", "values": {"unscreened_plasma_energy_of_free_electrons_eV": null, "polarisation_of_plasmon_and_onset": "none, as they are those of the mean ε", "lowest_plasmon_eV": null, "interband_onset_eV": null, "reflectance_percent": {"450 nm": 55, "550 nm": 50, "633 nm": 42, "650 nm": 41}, "permittivity_at_633_nm": {"ε1": 19, "ε2": 7.4}, "interband_ε2": {"0.5 eV": 4.6, "0.75 eV": 3.8, "1 eV": 4.3, "1.25 eV": 5.8, "1.5 eV": 5.8, "2 eV": 8.0, "3 eV": 14, "5 eV": 6.1}, "colour_CIELAB": {"L*": 75, "a*": -4, "b*": -5, "C*": 7}, "sunlight_absorbed_by_an_opaque_piece_percent": 58, "daylight_through_a_10_nm_film_percent": 22, "width_of_hyperbolic_range_eV": 0.0, "absorption_of_a_small_sphere_in_water_um2_per_um3": {"400 to 700 nm": 9.6, "700 to 1350 nm": 1.8}, "mean_interband_ε2_from_800_to_2500_nm": 4.8}, "structure": {"cell": {"a": 4.716, "c": 8.439}, "sites": [["Sr", "2g", 0, 0, 0.238], ["Ag", "1c", "1/3", "2/3", 0], ["Ag", "1f", "2/3", "1/3", 0.5], ["Bi", "1d", "1/3", "2/3", 0.5], ["As", "1e", "2/3", "1/3", 0]], "relaxed_in": "r²SCAN+rVV10", "starting_structure": "a calculated one from the Open Quantum Materials Database"}, "ground_state": {"method": "r²SCAN+rVV10", "program": "dft", "energy_above_hull_meV_per_atom": 36, "magnetic_order": "none"}, "notes_on_the_results": {"notes": ["In this method it is a semimetal, whose few free carriers depend on how the Fermi level is smeared. Their plasma energy comes out about 0.5 eV (0.5 across c and 0.2 along c), which is too rough to count as a value, and the plasmon gets none either.", "Up to 8 eV, the mean ε₂ of the transitions between bands has a local peak of 25 at 2.5 eV. It is already over 1 at 0.3 eV, the lowest energy that is looked at, so no onset is given.", "At 633 nm, depending on the polarisation, it reflects 43% across c and 40% along c, a contrast of 2 points by the unrounded values.", "The absorption of a small sphere of it in water has no strong, clear peak between 0.5 and 5 eV, but rises to 73 μm² per μm³ by 5 eV. The sphere's plasmon needs ε₁ near −3.5 and a small ε₂.", "From 5.67 eV to 6.72 eV, ε₁ is negative for one polarisation and positive for another, and that is the widest of several such stretches. But to count as hyperbolic it has to be larger in size than ε₂ in both, and no such range is 0.05 eV wide. Within that stretch it comes nearest at 5.96 eV, where ε is −1.1 + 4.3i across c and 0.82 + 3.4i along c.", "The remaining notes are on the crystal's structure and ground state.", "The ground state's bands, in r²SCAN+rVV10, touch or overlap only slightly, and that functional can close a real gap."]}, "run_times": {"this_property": ["r²SCAN+rVV10 single point with independent-particle optics (6 atoms, 405 k-points, 100 bands, k·p interpolation between the k-points): 46 s on 4 vCPUs (Intel Xeon)."]}}